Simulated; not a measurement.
{"formula": "Ti6CuAl5", "space_group": "Cmmm", "property": "plasma frequency and Fermi velocity", "method": {"name": "r²SCAN", "program": "The DFT code and BoltzTraP2 26.3.1", "known_error": "In our tests on 28 metals, its plasma frequencies missed the measured ones by 13% in the median and were mostly too high, most of all in the magnets Fe and FeSn, at 1.7 and 2.6 times the measured."}, "notes": ["BoltzTraP2 interpolated the bands from 1224 irreducible k-points. The sums over the Fermi surface are at 300 K, without spin–orbit coupling. The plasma frequency is Drude's, unscreened. All electrons are taken to have one mean free path λ, which isn't calculated. Correlations that make electrons heavier are left out.", "These are the figures of the magnetic order that is given, and can change much with that order.", "The remaining notes are on the crystal's structure and ground state.", "r²SCAN can give a metal moments that are too large, or that the real one lacks, and can choose the wrong order."], "structure": {"cell": {"a": 3.935, "b": 11.742, "c": 8.264}, "sites": [["Ti", "4k", 0, 0, 0.2522], ["Ti", "8n", 0, 0.3337, 0.2434], ["Cu", "2b", 0.5, 0, 0], ["Al", "2c", 0.5, 0, 0.5], ["Al", "4i", 0, 0.1584, 0], ["Al", "4j", 0, 0.1675, 0.5]], "relaxed_in": "r²SCAN", "starting_structure": "a calculated one from the Alexandria database"}, "values": {"plasma_frequency_eV": 3.28, "rms_fermi_velocity_1e5_m_per_s": 4.15, "resistivity_times_mean_free_path_1e-16_ohm_m2": 20.2, "lowest_plasma_frequency_eV": 2.22, "highest_plasma_frequency_eV": 3.85, "resistivity_times_mean_free_path_along_best_axis_1e-16_ohm_m2": 14.7, "resistivity_times_mean_free_path_along_worst_axis_1e-16_ohm_m2": 39.8}, "ground_state": {"method": "r²SCAN", "program": "dft", "energy_above_hull_meV_per_atom": 12, "magnetic_order": "antiferromagnetic"}, "notes_on_the_results": {"notes": ["The plasma frequency is 3.85 eV along a, 3.52 along b and 2.22 along c, with a root mean square of 3.28. On their own k-mesh, these sums have 0.38 states per eV and atom at the Fermi level.", "The resistivity times λ is 14.7 × 10⁻¹⁶ Ω m² along a, 18.0 along b and 39.8 along c, with a harmonic mean of 20.2."]}, "run_times": {"this_property": ["r²SCAN single point with band energies, 8 runs (12 atoms, 432 k-points, spin-polarised): from 39 s (bands at 320 k-points) to 65 s (bands at 612 k-points) on 16 vCPUs (AMD EPYC), summing to 6.6 min.", "BoltzTraP2, band interpolation and Boltzmann transport, 4 runs (12 atoms, 16 bands): from 5 s (201 irreducible k-points) to 15 s (1,224 irreducible k-points) on 4 vCPUs (AMD EPYC), summing to 34 s.", "Together these used 1.8 vCPU-hours."]}}